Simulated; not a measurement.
{"formula": "Zr5InPb3", "space_group": "P6_3/mcm", "property": "orbital make-up of the electronic states", "method": {"name": "r²SCAN, with Löwdin's projections of the states", "program": "our DFT code", "known_error": "In our tests on 61 crystals, our DFT code and VASP agreed within 0.05 eV on a centre and 1 point on a share nine times in ten, but another choice of orbitals often changes a share by 10 to 60% of itself, and typically moves a centre by 0.1 eV, or by 0.3 for an early metal's d and 0.7 for a metal's p."}, "notes": ["Our DFT code projects the states on free atoms' orbitals, made orthogonal by Löwdin's method, and our own script averages over energy, so counts and shares are approximate.", "A shell's centre is the mean energy of the middle 80% of its filled states, over all its element's atoms, and its marks are the means around their 10% and 90% points. Its count includes its share of the bonds, so a formally empty shell has one too.", "Energies are from the Fermi level, and states are counted down to −17 eV. A shell may have gaps between its marks, so its centre is a mean and needn't be a level. Weight in a distant band can pull a mark far out, and the centre too.", "Densities of states are of both spins, and are converged to about 5%, except beside narrow peaks and in dips. Those at the Fermi level are averaged over about 0.1 eV, so beside a steep edge they take in its tail.", "The rest of the states lies in shells that aren't named, such as most elements' outer s, or in no orbital, as between the atoms. Most metals' empty p shells aren't projected on, so their neighbours' counts and shares take in part of that weight.", "These states are calculated without spin–orbit coupling, which would split In 5p and Pb 6p."], "structure": {"cell": {"a": 8.907, "c": 6.01}, "sites": [["Zr", "4d", "1/3", "2/3", 0], ["Zr", "6g", 0.2789, 0, 0.25], ["In", "2b", 0, 0, 0], ["Pb", "6g", 0.6168, 0, 0.25]], "relaxed_in": "r²SCAN", "starting_structure": "a calculated one from the Materials Project"}, "values": {"filled_shells": {"Zr 4d": {"electrons_per_atom": 3.1, "centre_eV": -1.5, "lower_mark_eV": -4.9, "upper_mark_eV": -0.3}, "In 5s": {"electrons_per_atom": 1.1, "centre_eV": -6.02, "lower_mark_eV": -7.8, "upper_mark_eV": -2.9}, "In 5p": {"electrons_per_atom": 2.2, "centre_eV": -2.72, "lower_mark_eV": -7.4, "upper_mark_eV": -0.5}, "Pb 6s": {"electrons_per_atom": 1.4, "centre_eV": -9.1, "lower_mark_eV": -9.9, "upper_mark_eV": -6.7}, "Pb 6p": {"electrons_per_atom": 2.9, "centre_eV": -2.52, "lower_mark_eV": -4.4, "upper_mark_eV": -1.0}}, "states_at_the_fermi_level_per_eV_per_atom": 0.58, "mean_states_per_eV_per_atom_in_ranges_from_the_fermi_level": {"−1.5 to 0 eV": 0.84, "−0.3 to 0 eV": 0.74, "0 to 0.3 eV": 0.52, "0 to 1.5 eV": 0.52}, "shares_at_the_fermi_level_percent": {"Zr 4d": 80, "Pb 6p": 7, "In 5p": 7, "Pb 6s": 1, "the rest": 5}, "states_at_the_fermi_level_per_eV_per_atom_of_its_element": {"Zr 4d": 0.84, "In 5s": 0.009, "In 5p": 0.34, "Pb 6s": 0.012, "Pb 6p": 0.13}}, "ground_state": {"method": "r²SCAN", "program": "our DFT code", "energy_above_hull_meV_per_atom": 0, "magnetic_order": "none"}, "notes_on_the_results": {"notes": ["Within 1.5 eV of the Fermi level the density of states, per eV and atom and averaged over about 0.1 eV, is highest (1.15) at −0.50 eV. It stays above half of that from −1.13 to +0.03 eV. Within 1.5 eV of the Fermi level it is lowest (0.27) at +0.55 eV."]}, "run_times": {"this_property": ["Our DFT code, r²SCAN single point with density of states (18 atoms, 150 k-points, 891-point k-mesh for the density of states): 57 s on 16 vCPUs (Intel Xeon)."]}}